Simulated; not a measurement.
{"formula": "BiTeS", "space_group": "C2/m", "property": "surface energy and work function", "of": {"face": "(1 0 -1)", "termination": "half a plane of S, with Bi at 0.56 Å beneath it as cut"}, "method": {"name": "r²SCAN+rVV10 on a slab", "program": "dft", "known_error": "In our r²SCAN tests, work functions were 0.2 eV too low on average and up to 0.7 (37 faces of 16 crystals), and five elements' mean surface energies within 21% of measurement; compounds' are untested."}, "notes": ["The surface stress is rough: in our test on one face of a metal, it went from 0.8 to 1.9 N/m with the mesh and the thickness.", "The cut leaves half of one plane on each side, and a face that ends in a whole plane can have very different values.", "The cut breaks 3.2 Te–Te (2.78 to 3.12 Å) bonds per nm², for the two new faces together.", "The slab is bare and stoichiometric. A learned potential (PET-OMat) chose its cut and starting positions, from which r²SCAN+rVV10 relaxed it, with its middle held. A reconstruction may have been missed, and no other thickness was tried.", "The values leave out spin–orbit coupling."], "caution": "Some of these results are doubtful; see the notes after them.", "structure": {"cell": {"a": 15.265, "b": 4.265, "c": 5.859, "beta": 107.04}, "sites": [["Bi", "4i", 0.1609, 0, 0.2548], ["Te", "4i", 0.4887, 0, 0.7268], ["S", "4i", 0.214, 0, 0.7155]], "relaxed_in": "r²SCAN+rVV10", "starting_structure": "a calculated one from the Alexandria database", "slab": {"atoms": 30, "thickness_A": 14.6, "surface_cell": {"a": 4.26, "b": 14.66, "gamma": 90.0}}}, "values": {"surface_energy_J_per_m2": 0.4, "work_function_eV": 5.32, "tensile_surface_stress_averaged_over_directions_N_per_m": 0.6, "outer_atoms_move_out_from_slab_middle_A": {"S": -0.15}}, "ground_state": {"method": "r²SCAN+rVV10", "program": "dft", "energy_above_hull_meV_per_atom": 53, "magnetic_order": "none"}, "notes_on_the_results": {"notes": ["The atoms of so soft a crystal can stay where the learned potential left them, with forces under the limit, so the outer atoms' moves are unsure.", "The remaining notes are on the crystal's structure and ground state.", "The ground state's bands, in r²SCAN+rVV10, touch or overlap only slightly, and that functional can close a real gap.", "Spin–orbit coupling takes the ground state's density of states at the Fermi level from 0.05 to 0.07 per eV per atom."]}, "run_times": {"this_property": ["The learned potential PET-OMat, first guess at the structure, which DFT may not use (6 atoms): 10 s on 4 vCPUs (AMD EPYC).", "The learned potential PET-OMat, screening and relaxations of candidate slabs, 3 runs (at most 112 atoms): from 29 s (1 face) to 3.0 min (14 faces) on 16 vCPUs (AMD EPYC), summing to 4.7 min.", "r²SCAN+rVV10 relaxation in a fixed cell, 3 runs (cell with vacuum): from 34 s (18 atoms, 45 k-points, 6 steps) to 55 s (30 atoms, 27 k-points, 7 steps) on 16 vCPUs (AMD EPYC), summing to 2.3 min.", "r²SCAN+rVV10 single point, 6 runs: from 21 s (6 atoms, 1,183 k-points) to 55 s (30 atoms, 52 k-points, cell with vacuum) on 16 vCPUs (AMD EPYC), summing to 3.0 min.", "r²SCAN+rVV10 single point with band energies, 2 runs (18 atoms, 91 k-points, bands at 32 k-points, cell with vacuum): 44 to 48 s each on 16 vCPUs (AMD EPYC).", "Together these used 3.1 vCPU-hours.", "These runs were for 3 cuts of its faces together."]}}